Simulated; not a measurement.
{"formula": "KSr3Br7", "space_group": "Cmcm", "property": "refractive index and optical absorption", "method": {"name": "r²SCAN+rVV10 by independent particles, moved to HSE06's gap, without excitons, local fields, phonons or spin–orbit coupling", "program": "dft", "known_error": "In our tests on 54 crystals with direct gaps over 1.2 eV, it missed the refractive index measured below the gap by 3% on average, while Abbe numbers were about a quarter too high, and absorption near the edge was often only half the measured."}, "notes": ["The onsets rest on HSE06's gap, which is too narrow in such halides, and leave out excitons, which lower a real edge and so take back part of that error. In our tests on five, that gap lay from 1.5 eV under the measured edge of absorption to 0.3 above it.", "The remaining notes are on the crystal's structure and ground state.", "The gap of a halide in r²SCAN+rVV10 is typically 25 to 35% too narrow, by our tests."], "values": {"refractive_index_at_long_wavelengths": 1.71, "electronic_permittivity": 2.94, "refractive_index_at_589_nm": 1.74, "refractive_index_at_589_nm_by_polarisation": {"along a": 1.74, "along b": 1.74, "along c": 1.75}, "birefringence_at_long_wavelengths": 0.008, "birefringence_at_589_nm": 0.008, "abbe_number": 36, "onset_of_direct_absorption_at_1_per_μm_eV": 5.27, "onset_above_band_gap_eV": 0.31, "onset_of_direct_absorption_at_10_per_μm_eV": 6.39, "direct_absorption_at_589_nm_per_μm": 0, "efficiency_of_an_ideal_solar_cell_0.5_μm_thick_by_direct_absorption_percent": 0.0}, "structure": {"cell": {"a": 10.826, "b": 14.676, "c": 10.011}, "sites": [["K", "4a", 0, 0, 0], ["Sr", "4b", 0, 0.5, 0], ["Sr", "8g", 0.2288, 0.2374, 0.25], ["Br", "4c", 0, 0.1225, 0.25], ["Br", "4c", 0, 0.3765, 0.25], ["Br", "4c", 0, 0.6471, 0.25], ["Br", "16h", 0.2466, 0.1243, 0.5185]], "relaxed_in": "r²SCAN+rVV10", "starting_structure": "a guess, made by putting other elements into a known structure and scaling its cell"}, "ground_state": {"method": "r²SCAN+rVV10", "program": "dft", "energy_above_hull_meV_per_atom": 84, "magnetic_order": "none"}, "notes_on_the_results": {"notes": ["Every transition is moved up by 0.69 eV, which makes the least direct gap 4.96 eV, as in HSE06. That is also its band gap.", "The transition across r²SCAN+rVV10's least direct gap, at Γ, is weak: its Kane energy 2|p|²/m is 0.56 eV, as a mean over polarisations (0.00 along a, 1.7 along b and 0.00 along c). The first transition at that point whose mean Kane energy is 1 eV or more lies 0.26 eV higher.", "Direct absorption that is under 1 per μm, but can still matter in a thick piece, begins at the least direct gap of 4.96 eV.", "Some polarisation reaches 1 per μm at 5.11 eV, and at 5.64 eV all of them do, a spread of 0.53 eV. By axis, it is first reached at 5.25 eV along a, 5.11 eV along b and 5.64 eV along c.", "Up to 12 eV, the mean ε₂, smoothed, has a peak of 6.3 at 7.8 eV."]}, "run_times": {"this_property": ["HSE06 single point (22 atoms, 8 k-points): 66 s on 32 vCPUs (Intel Xeon).", "r²SCAN+rVV10 single point with independent-particle optics, 2 runs (22 atoms, 3×3×3 k-mesh): 17 s (1 k-point for the optics, 93 empty bands) and 3.2 min (165 empty bands) on 16 vCPUs (AMD EPYC).", "Together these used 92 vCPU-minutes."]}}